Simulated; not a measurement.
{"film": "amorphous In–Sn oxide (In:Sn = 9:1)", "defect": "one added H", "series": "Added H atoms in amorphous In–Sn oxide (In:Sn = 9:1), from site to site", "method": "Plane-wave PAW DFT in our DFT code, at the one k-point (¼, ¼, ¼) and at the film's own fixed lattice. r²SCAN found the structures, with the middle of a smooth cutoff at 330 eV in the searches and then at 540 eV. HSE06, DD-PBE0 and HISS are single points at those structures, at 510 eV. DD-PBE0 has 1/ε∞ = 0.242 of exact exchange, by the film's calculated ε∞, and HISS is a double range-separated hybrid. An even number of electrons was relaxed without spin, and then tested for a lower magnetic state in r²SCAN, but in the hybrids only at saddles with a narrow gap. \"HSE06, relaxed\" is no single point, but has each structure converged again in HSE06. At each charge DFT relaxed starting structures about the site, and for a full shell that stayed there a learned potential proposed more. The lowest form at the site was taken, which needn't be the lowest in the cell. Where hops were searched, it then settled, step by step, into any lower minimum that it reaches with its electrons kept, either over less than 0.2 eV or, if that minimum is no hop away, by a way no higher than its lowest hop. Values are for the settled form unless they say otherwise. H was searched throughout one sphere, of radius 3.5 Å about an O, so its forms lie at different places. At +1 it's a hydroxyl. At −1 it was searched as H⁻ on metal, and separately as a hydroxyl beside two electrons that metals trap within 4.2 Å of the H, and a level takes the lower of those in each method unless it says otherwise. That second search mostly began by drawing two metals together as the O between them made way, or by making room for a lone pair on any Sn, Sb or Ge. It had no learned potential, hops or settling, so how fast its form arises is unknown, and charge 0 wasn't started from it. A hop moves an O or H by over 1.5 Å to another site, or changes what an H is bonded to. It keeps any trapped electrons at every minimum and saddle on its way, and in r²SCAN has a barrier back of at least 0.15 eV. Its barrier is r²SCAN's highest saddle over the start, with no zero-point energy or correction for images. Where it has several, those within 0.1 eV of that one were tested too, and some lower ones, as where its prefactor is large. Its rate adds the waiting time over any of them that lengthens the wait by a quarter or more in some method. An untested one may still be the slowest. A rate is along that one way, and counts no time in any minimum but the start. A hop's end may fall further. A single hop may be undone, so these aren't the activation energies of diffusion. Climbing-image nudged elastic bands (NEBs) ran towards the likeliest neighbouring minima. A saddle was sought at each hump, and any that converged was relaxed down both sides, until saddles, or NEBs with no hump, joined the two ends, or a few rounds had run. The lowest hops found are given, with each sort of end in turn. Rates are from harmonic transition-state theory with quantum modes and no thermal expansion, times Skodje and Truhlar's tunnelling factor for a parabolic barrier. A prefactor is one saddle's rate divided by exp(−barrier/kT), so it includes the zero-point energy, which the barrier leaves out. Every method's rate has r²SCAN's prefactor, in which any other mode within 15 cm⁻¹ of zero counts as 15. The modes are the whole cell's, at the lower cutoff. Structures and charges are r²SCAN's. A metal counts as bonded to O and to H within 2.65 and 2.45 Å for In and 2.6 and 2.35 Å for Sn. A bond to O is broken or made if it passes that by 0.15 Å on both sides. Coordinates are in Å from the O, the vacant site, the H or the middle of two H.", "film's_making": "The film is modelled by 6 cubic and periodic cells of 153 atoms, with no surface and no hydrogen of their own. They're fully oxidised (In at +3, Sn at +4), so no cation dopes them, and they have no carriers. A learned potential cooled each from a melt, at 30 K/ps from 1,900 to 700 K, at no pressure. Its cations began mixed at random, and cells so small can't show whether they would separate. 6 more of this film's cells were dropped for beginning to crystallise. r²SCAN relaxed the cells to zero pressure, though a cube keeps a shear stress, mostly of 1 to 2 GPa, and aged them: it put a vacancy (neutral, and +2) or a proton at each O, or a hydride beside each metal atom, relaxed, undid that and relaxed again, and kept forms that were over 0.04 eV lower with no O–O or metal–metal bond. A wider search can still find lower ones. A sputtered or ALD film isn't made so, and its structure may differ.", "known_errors": "A random sample of defects was repeated, across some tens of amorphous oxides of In or Sn with various other cations. At the same structures, 55 r²SCAN barriers differed in VASP by 0.04 eV (root mean square; 5% of their mean). Against the RPA at the same structures, 227 barriers differed by 14% of their mean in r²SCAN, 8% in HSE06, 7% in DD-PBE0 and 18% in HISS (root mean squares). On average r²SCAN's were 7% lower, and HISS's 7% higher. The following tests are of the same methods in amorphous In–Ga–Zn oxides, and not in this film. At 34 sites r²SCAN's search was repeated with twice the effort and another seed. Of their 50 lowest barriers, 37 stayed within 0.05 eV. The rest moved by a median of 24%, and three several-fold, mostly as the defect began in another form. At the full cutoff and with opposite finite differences, 12 hops' r²SCAN prefactors moved by 0.08 of a decade (root mean square; 20%), but the harmonic approximation itself wasn't tested. Converged again in cells eight times as large, in r²SCAN at the lower cutoff, 61 barriers moved by 0.10 eV (root mean square; 12% of their mean), and most where the defect rearranges the film widely. Nine more had saddles whose filled level lay over r²SCAN's conduction edge or within 0.3 eV of it, and at least four of those ionised. Even with their electrons kept at the defect, the nine fell by 25% on average (17% in HSE06 at those structures), and two by over 75%. ", "lab_check": "Nothing that this method gives for defects in this film has been checked against measurements. Against six measured amorphous oxides with Sn or Mg, HSE06's gaps were on average 31% too narrow, and HISS's and DD-PBE0's 12 and 15% off (root mean squares). What follows is of the same method in oxides of In, Ga and Zn alone. We found no measurement of single hops in a film, or of H⁻'s, so only H⁺'s long-range diffusion was tested. For H⁺ in crystalline In₂O₃, HSE06's diffusivity at 450 °C was 6 times the measured one, within our bar of 30 times, but its activation energy was 44% (0.21 eV) too high, which misses our bar of 25%. In amorphous InGaZnO₄, HSE06's diffusivity (a geometric mean of eight cells) was off from four measured ones by a factor of 12 (from the logarithms' root mean square), within the bar of 30, being about 12 times too low at 100 °C and 19 times too high at 400. Its activation energy was 54% (0.44 eV) over the slope through those four, which misses the bar of 25%, and the other methods' were 46 to 68% over. The search was widened after the first comparison, in which HSE06 had a factor of 14 and 61%. The four are from one study, by way of a later paper's figure, of films rich in H whose ratio we took to be 1:1:1, and don't lie on one line: deuterium's slope up to 200 °C is 0.89 eV, and H's from 300 °C is 1.29. In crystalline ZnO, where we set no bar as measured slopes disagree, HSE06's diffusivity at 300 °C was about 85 times two measured ones, which traps may lower. Models of films' anneals and transistors' drift that were built on like calculations have missed their tests against measurements.", "cell": {"atoms": "In54 Sn6 O93", "side_Å": 12.66, "film's_density_g/cm³": 6.94}, "site": "cell 1, site 117, an O that was chosen at random, apart from its cell's others", "charges": [{"charge": "+1", "start": {"hydrogen_is": "a hydroxyl", "hydrogen": [{"nearest_O_Å": 0.967, "next_O_Å": 2.27, "between_those_O_Å": 2.8, "nearest_O's_metals": "In at 2.24 Å (6 O), In at 2.32 Å (6 O), In at 2.43 Å (6 O)", "Bader_charge_e": 0.55}]}, "search": "18 relaxations at neighbouring places, 25 NEBs and 34 saddles", "hops": [{"hop": "the proton moves to another O", "saddles_on_the_way": 3, "at_the_highest": "H turns on its O", "H_moves_Å": [3.61], "film's_change": {"furthest_move": "O by 1.18 Å", "move_over_0.5_Å": "2 O and 2 In", "bonds_broken": "2 In–O", "bonds_made": "3 In–O"}, "saddle": {"its_unstable_mode_moves_most": "H", "hydrogen": [{"nearest_O_Å": 0.969, "next_O_Å": 2.17, "between_those_O_Å": 3.08, "nearest_O's_metals": "In at 2.17 Å (6 O), In at 2.18 Å (6 O), In at 2.25 Å (6 O)", "Bader_charge_e": 0.59}], "atoms_within_3.5_Å_of_the_moving_H_xyz": "H 0.00 0.00 0.00; O 0.94 -0.18 0.13; O -1.74 1.26 -0.33; O -1.37 -1.37 -1.00; In -0.89 0.57 -2.15; O -1.00 -0.22 2.23; In -2.36 -0.65 0.72; In 1.06 0.06 2.37; O 0.75 2.12 -1.46; In 2.45 1.29 -0.38; In 1.78 -2.19 -0.01; O 0.57 2.55 1.68; O 0.60 -0.68 -2.98; In -0.67 3.13 0.04; O 1.38 -2.06 2.11; O 0.03 -3.42 0.16", "imaginary_wavenumber_cm⁻¹": 103}, "end": {"hydrogen_is": "a hydroxyl", "hydrogen": [{"nearest_O_Å": 1.015, "next_O_Å": 1.56, "between_those_O_Å": 2.57, "nearest_O's_metals": "In at 2.18 Å (6 O), In at 2.21 Å (6 O), In at 2.25 Å (6 O)", "Bader_charge_e": 0.62}]}, "end_over_the_start_eV": {"r²SCAN": 0.43, "HSE06": 0.41, "DD-PBE0": 0.41, "HISS": 0.4, "HSE06, relaxed": 0.42}, "barrier_eV": {"r²SCAN": 0.59, "HSE06": 0.58, "DD-PBE0": 0.58, "HISS": 0.56, "HSE06, relaxed": 0.59}, "barrier's_range_across_methods": {"eV": 0.03, "percent_of_their_mean": 5}, "zero-point_change_eV": 0.0, "rates": {"100 °C": {"prefactor_THz": 1.5, "log10_of_the_rate_per_second": {"r²SCAN": 4.2, "HSE06": 4.4, "DD-PBE0": 4.3, "HISS": 4.6, "HSE06, relaxed": 4.2}, "range_in_decades": 0.4, "H's_rate_over_D's": 1.1}, "250 °C": {"prefactor_THz": 1.5, "log10_of_the_rate_per_second": {"r²SCAN": 6.5, "HSE06": 6.6, "DD-PBE0": 6.6, "HISS": 6.8, "HSE06, relaxed": 6.5}, "range_in_decades": 0.3, "H's_rate_over_D's": 1.1}, "400 °C": {"prefactor_THz": 1.5, "log10_of_the_rate_per_second": {"r²SCAN": 7.8, "HSE06": 7.8, "DD-PBE0": 7.8, "HISS": 8.0, "HSE06, relaxed": 7.8}, "range_in_decades": 0.2, "H's_rate_over_D's": 1.1}}}, {"hop": "the proton moves to another O", "saddles_on_the_way": 1, "H_moves_Å": [2.64], "film's_change": {"furthest_move": "O by 0.49 Å", "bonds_broken": "2 In–O"}, "saddle": {"its_unstable_mode_moves_most": "H", "hydrogen": [{"nearest_O_Å": 0.97, "next_O_Å": 2.41, "between_those_O_Å": 3.07, "nearest_O's_metals": "In at 2.23 Å (6 O), In at 2.31 Å (6 O), In at 2.41 Å (6 O)", "Bader_charge_e": 0.55}], "atoms_within_3.5_Å_of_the_moving_H_xyz": "H 0.00 0.00 0.00; O 0.58 0.30 -0.72; In 2.15 -0.77 0.45; In -2.15 -0.27 -1.06; O 0.58 0.02 2.34; O 0.83 -2.44 0.05; O -1.90 1.77 -0.50; In 0.03 2.54 -0.82; O -2.35 -0.96 0.98; In -0.99 -1.24 2.60; O 0.85 2.72 1.24; In 0.86 0.18 -3.11; O -1.42 -0.25 -3.05; O 3.27 1.08 0.24", "imaginary_wavenumber_cm⁻¹": 198}, "end": {"hydrogen_is": "a hydroxyl", "hydrogen": [{"nearest_O_Å": 0.999, "next_O_Å": 1.73, "between_those_O_Å": 2.68, "nearest_O's_metals": "In at 2.29 Å (6 O), In at 2.30 Å (6 O), In at 2.31 Å (6 O)", "Bader_charge_e": 0.6}]}, "end_over_the_start_eV": {"r²SCAN": 0.96, "HSE06": 0.94, "DD-PBE0": 0.95, "HISS": 0.98, "HSE06, relaxed": 0.94}, "barrier_eV": {"r²SCAN": 1.16, "HSE06": 1.14, "DD-PBE0": 1.15, "HISS": 1.15, "HSE06, relaxed": 1.13}, "barrier's_range_across_methods": {"eV": 0.02, "percent_of_their_mean": 2}, "zero-point_change_eV": -0.01, "rates": {"100 °C": {"prefactor_THz": 24.0, "log10_of_the_rate_per_second": {"r²SCAN": -2.2, "HSE06": -2.1, "DD-PBE0": -2.1, "HISS": -2.1, "HSE06, relaxed": -1.9}, "range_in_decades": 0.3, "H's_rate_over_D's": 1.2}, "250 °C": {"prefactor_THz": 24.0, "log10_of_the_rate_per_second": {"r²SCAN": 2.3, "HSE06": 2.4, "DD-PBE0": 2.3, "HISS": 2.4, "HSE06, relaxed": 2.5}, "range_in_decades": 0.2, "H's_rate_over_D's": 1.2}, "400 °C": {"prefactor_THz": 24.0, "log10_of_the_rate_per_second": {"r²SCAN": 4.7, "HSE06": 4.8, "DD-PBE0": 4.8, "HISS": 4.8, "HSE06, relaxed": 4.9}, "range_in_decades": 0.2, "H's_rate_over_D's": 1.2}}}, {"hop": "the proton moves to another O", "saddles_on_the_way": 2, "H_moves_Å": [3.25], "film's_change": {"furthest_move": "O by 0.42 Å", "bonds_made": "1 In–O"}, "saddle": {"its_unstable_mode_moves_most": "H", "hydrogen": [{"nearest_O_Å": 1.195, "next_O_Å": 1.21, "between_those_O_Å": 2.38, "nearest_O's_metals": "In at 2.12 Å (6 O), In at 2.31 Å (6 O), In at 2.38 Å (6 O)", "Bader_charge_e": 0.57}], "atoms_within_3.5_Å_of_the_moving_H_xyz": "H 0.00 0.00 0.00; O -0.37 1.13 0.10; O 0.44 -1.11 0.21; In -0.67 -0.32 1.97; In 1.36 1.19 -1.13; In -1.91 0.21 -1.35; O -0.11 0.23 -2.46; O -2.35 -0.64 0.71; O 2.57 0.59 0.93; Sn 0.45 -3.02 -0.42; O 2.71 -0.38 -1.72; O 0.57 0.65 3.27", "imaginary_wavenumber_cm⁻¹": 777}, "end": {"hydrogen_is": "a hydroxyl", "hydrogen": [{"nearest_O_Å": 1.017, "next_O_Å": 1.54, "between_those_O_Å": 2.52, "nearest_O's_metals": "Sn at 2.05 Å (5 O), In at 2.22 Å (6 O), In at 2.57 Å (7 O)", "Bader_charge_e": 0.6}]}, "end_over_the_start_eV": {"r²SCAN": 0.17, "HSE06": 0.16, "DD-PBE0": 0.17, "HISS": 0.19, "HSE06, relaxed": 0.15}, "barrier_eV": {"r²SCAN": 1.47, "HSE06": 1.47, "DD-PBE0": 1.48, "HISS": 1.57, "HSE06, relaxed": 1.44}, "barrier's_range_across_methods": {"eV": 0.13, "percent_of_their_mean": 9}, "zero-point_change_eV": -0.1, "rates": {"100 °C": {"prefactor_THz": 360.0, "log10_of_the_rate_per_second": {"r²SCAN": -5.2, "HSE06": -5.3, "DD-PBE0": -5.4, "HISS": -6.7, "HSE06, relaxed": -4.9}, "range_in_decades": 1.7, "H's_rate_over_D's": 3.9}, "250 °C": {"prefactor_THz": 130.0, "log10_of_the_rate_per_second": {"r²SCAN": 0.0, "HSE06": -0.1, "DD-PBE0": -0.1, "HISS": -1.0, "HSE06, relaxed": 0.2}, "range_in_decades": 1.2, "H's_rate_over_D's": 2.8}, "400 °C": {"prefactor_THz": 74.0, "log10_of_the_rate_per_second": {"r²SCAN": 2.9, "HSE06": 2.9, "DD-PBE0": 2.8, "HISS": 2.1, "HSE06, relaxed": 3.1}, "range_in_decades": 1.0, "H's_rate_over_D's": 2.3}}}]}, {"charge": "−1", "start": {"hydrogen_is": "H on metal", "hydrogen": [{"nearest_O_Å": 2.663, "its_metals": "In at 1.84 Å (4 O), In at 2.03 Å (5 O)", "Bader_charge_e": -0.41}]}, "search": "43 relaxations at neighbouring places, 19 NEBs and 23 saddles", "ionising": "It can give electrons to the conduction band, as it becomes a hydroxyl. In r²SCAN the lowest such way found has its top 0.58 eV over the start. That is only an upper bound, and has no rate, since the band lies well over its true edge at this k-point.", "hops": "None with a converged saddle and its electrons trapped all the way was found within about 2.5 eV, which doesn't show that there is none.", "notes": ["The search ended while the defect was still finding lower forms, so few of this one's hops were tried."]}], "note_on_the_runs": "A run of rough relaxations has up to four, with the time of all and the steps of the longest.", "run_times": ["rough r²SCAN relaxations of a search, in our DFT code, 17 runs (154 atoms): 184 to 1,557 s each on 4 vCPUs (AMD EPYC, AMD EPYC 9755, Intel Xeon).", "rough r²SCAN bands, with their saddles and descents, in our DFT code, 44 runs (154 atoms): 187 to 3,593 s each on 4 vCPUs (AMD EPYC, AMD EPYC 9755, Intel Xeon).", "r²SCAN saddle search and single point, in our DFT code, 4 runs (154 atoms): 198 to 378 s each on 8 vCPUs (AMD EPYC, AMD EPYC 9755, Intel Xeon).", "single points in HSE06, DD-PBE0, HISS, with the search for lower states, in our DFT code, 6 runs (154 atoms): 36 to 39 s each on one H100.", "HSE06 saddle search and single point, in our DFT code, 3 runs (154 atoms): 27 to 31 s each on one H100.", "r²SCAN relaxation and single point, in our DFT code, 3 runs (154 atoms): 141 to 498 s each on 8 vCPUs (AMD EPYC, Intel Xeon).", "HSE06 relaxation and single point, in our DFT code, 3 runs (154 atoms): 22 to 25 s each on one H100.", "the whole cell's rough r²SCAN force constants, by finite differences, in our DFT code, 6 runs (154 atoms): 144 to 190 s each on one H100.", "single points in r²SCAN, HSE06, DD-PBE0, HISS, with the search for lower states, in our DFT code, 3 runs (154 atoms): 40 to 48 s each on one H100."]}